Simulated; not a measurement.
{"formula": "Mg5Rh2Pt", "space_group": "Pbam", "property": "orbital make-up of the electronic states", "method": {"name": "r²SCAN, with Löwdin's projections of the states", "program": "our DFT code", "known_error": "In our tests on 61 crystals, our DFT code and VASP agreed within 0.05 eV on a centre and 1 point on a share nine times in ten, but another choice of orbitals often changes a share by 10 to 60% of itself, and typically moves a centre by 0.1 eV, or by 0.3 for an early metal's d and 0.7 for a metal's p."}, "notes": ["Our DFT code projects the states on free atoms' orbitals, made orthogonal by Löwdin's method, and our own script averages over energy, so counts and shares are approximate.", "A shell's centre is the mean energy of the middle 80% of its filled states, over all its element's atoms, and its marks are the means around their 10% and 90% points. Its count includes its share of the bonds, so a formally empty shell has one too.", "Energies are from the Fermi level, and states are counted down to −12 eV. A shell may have gaps between its marks, so its centre is a mean and needn't be a level. Weight in a distant band can pull a mark far out, and the centre too.", "Densities of states are of both spins, and are converged to about 5%, except beside narrow peaks and in dips. Those at the Fermi level are averaged over about 0.1 eV, so beside a steep edge they take in its tail.", "These states are calculated without spin–orbit coupling, which would split Pt 5d."], "caution": "Some of these results are doubtful; see the notes after them.", "structure": {"cell": {"a": 5.51, "b": 10.777, "c": 4.365}, "sites": [["Mg", "2a", 0, 0, 0], ["Mg", "4g", 0.1141, 0.2648, 0], ["Mg", "4h", 0.174, 0.608, 0.5], ["Rh", "4h", 0.1656, 0.8632, 0.5], ["Pt", "2c", 0, 0.5, 0]], "relaxed_in": "r²SCAN", "starting_structure": "a calculated one from the Alexandria database"}, "values": {"filled_shells": {"Rh 4d": {"electrons_per_atom": 9.0, "centre_eV": -2.1, "lower_mark_eV": -3.5, "upper_mark_eV": -1.1}, "Pt 5d": {"electrons_per_atom": 9.5, "centre_eV": -3.64, "lower_mark_eV": -4.5, "upper_mark_eV": -2.0}}, "states_at_the_fermi_level_per_eV_per_atom": 0.43, "mean_states_per_eV_per_atom_in_ranges_from_the_fermi_level": {"−1.5 to 0 eV": 0.43, "−0.3 to 0 eV": 0.31, "0 to 0.3 eV": 0.5, "0 to 1.5 eV": 0.35}, "shares_at_the_fermi_level_percent": {"Rh 4d": 37, "Pt 5d": 5, "the rest": 58}, "states_at_the_fermi_level_per_eV_per_atom_of_its_element": {"Rh 4d": 0.63, "Pt 5d": 0.18}}, "ground_state": {"method": "r²SCAN", "program": "our DFT code", "energy_above_hull_meV_per_atom": 39, "magnetic_order": "none"}, "notes_on_the_results": {"notes": ["Within 1.5 eV of the Fermi level the density of states, per eV and atom and averaged over about 0.1 eV, is highest (0.99) at the lower end of that range. Within 1.5 eV of the Fermi level it is lowest (0.21) at −0.55 eV.", "The rest of the states lies in shells that aren't named, such as most elements' outer s, or in no orbital, as between the atoms. At the Fermi level it is so large that the named shells are a poor description. Most metals' empty p shells aren't projected on, so their neighbours' counts and shares take in part of that weight."]}, "run_times": {"this_property": ["Our DFT code, r²SCAN single point with density of states (16 atoms, 224 k-points, 1,080-point k-mesh for the density of states): 88 s on 16 vCPUs (Intel Xeon)."]}}